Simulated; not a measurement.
{"formula": "Li2(OH)Cl", "space_group": "P4mm", "property": "band gap", "method": {"name": "HSE06, without phonons or spin–orbit coupling, but for the values that name the coupling", "program": "dft"}, "structure": {"cell": {"a": 3.883, "c": 3.724}, "sites": [["Li", "2c", 0.5, 0, 0], ["O", "1a", 0, 0, 0.0906], ["H", "1a", 0, 0, 0.3499], ["Cl", "1b", 0.5, 0.5, 0.5858]], "relaxed_in": "r²SCAN+rVV10", "starting_structure": "a calculated one from the Alexandria database"}, "values": {"band_gap_eV": 7.05, "gap_type": "indirect", "valence_top_at": "M", "conduction_bottom_at": "Γ", "least_direct_gap_eV": 7.11, "least_direct_gap_at": "Γ", "band_gap_with_spin_orbit_eV": 7.05}, "ground_state": {"method": "r²SCAN+rVV10", "program": "dft", "energy_above_hull_meV_per_atom": 6, "band_gap_eV": 6.03, "magnetic_order": "none"}, "notes_on_the_results": {"notes": ["Spin–orbit coupling doesn't change the gap in r²SCAN on this structure, and so is taken not to change HSE06's."], "on_the_method": {"known_error": "In our tests on 19 crystals other than halides to which it gave over 6 eV, HSE06 missed the measured gap, mostly an edge of absorption, by 0.65 eV on average, and was usually too narrow."}}, "run_times": {"this_property": ["HSE06 single point with band energies (5 atoms, 5×5×5 k-mesh, bands at 4 k-points): 8 s on 16 vCPUs (Intel Xeon).", "r²SCAN single point, 2 runs (5 atoms): 5 s (150 k-points) and 8 s (640 k-points) on 4 vCPUs (Intel Xeon).", "r²SCAN single point with band energies, 2 runs (5 atoms, 150 k-points): 5 s (bands at 20 k-points) and 6 s (bands at 113 k-points) on 4 vCPUs (Intel Xeon).", "r²SCAN+SOC single point with band energies (5 atoms, 150 k-points, with a search for the band edges over many further k-points): 15 s on 4 vCPUs (Intel Xeon).", "Together these used 4.7 vCPU-minutes.", "Of these, the runs added for a study of the band edges with spin–orbit coupling (methods run: r²SCAN, r²SCAN+SOC) used 2.6 vCPU-minutes.", "A calculation may also rest on runs that weren't added for it."]}}